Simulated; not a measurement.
{"series": "The residual resistivity of amorphous Ta–Si–N with about 10 at.% N", "what_changes": "the share of Si, in place of Ta", "about": "These values are gathered from the members' own records, and the series may have further members that aren't given here. A pair of members is compared in the methods that have both. The methods disagree on it if two put it in opposite orders, each by more than any stated margin, and it's otherwise too close to tell if one is within that margin. Signs are counted likewise. A percentage is null where the mean size is within the margin. Agreement between methods doesn't show that they're right.", "quantities": [{"quantity": "the residual resistivity, in µΩ·cm", "methods_and_checks": ["The Kubo–Greenwood formula on plane-wave DFT in VASP, with our own extrapolation from an added scattering rate η to none, in three glasses of about 140 atoms that a learned potential quenched, with their atoms at rest after relaxations by a learned potential and then PBEsol. The cells' scatter leaves a value unsure by several per cent or more, in all the methods alike, so close members' order is unsure. We haven't tested the size of the glass's cell, or the speed of its quench. This method missed its lab check on glasses. r²SCAN (or PBEsol, for one with moments) was off by a factor of 1.5 on average, where our limit for passing is 1.35, against the measured resistivities of 14 amorphous alloys of transition metals with Si, Al or N. It was too low for 12 of them, and sevenfold too low for the richest in Si. It also put two of Ti with Si in the wrong order, among three pairs that differ only in composition. All were of two elements, only one had N, and none had Cu, Ru, Rh, Ir, B, C, O or two transition metals."], "members": [{"member": "17.9 at.% Si", "note": "Its Si atoms have on average 0.0 N within 2.2 Å. So fast a quench keeps much of the melt's chemical order, and a real film may have more such bonds, and another resistivity.", "r²SCAN": 189.0, "PBEsol": 176.0, "LDA": 172.0}, {"member": "35.7 at.% Si", "note": "Its Si atoms have on average 0.1 N within 2.2 Å. So fast a quench keeps much of the melt's chemical order, and a real film may have more such bonds, and another resistivity.", "r²SCAN": 185.0, "PBEsol": 180.0, "LDA": 179.0}, {"member": "54.3 at.% Si", "note": "In our lab check, glasses with 65% of Si or more came out too low, by up to sevenfold. Its Si atoms have on average 0.1 N within 2.2 Å. So fast a quench keeps much of the melt's chemical order, and a real film may have more such bonds, and another resistivity.", "r²SCAN": 191.0, "PBEsol": 182.0, "LDA": 182.0}], "agreement": {"margin": 10.0, "all methods": {"on_each_member's_sign": {"agree": 3, "disagree": 0}, "on_each_pair's_order": {"agree": 0, "disagree": 0, "too_close_to_tell": 3}}, "PBEsol against r²SCAN": {"on_each_member's_sign": {"agree": 3, "disagree": 0}, "on_each_pair's_order": {"agree": 0, "disagree": 0, "too_close_to_tell": 3}, "mean_difference": -9.0, "mean_absolute_difference_as_percent_of_the_mean_size": 4.8, "mean_absolute_difference_in_changes_between_members_as_percent_of_their_mean_size": null}, "LDA against r²SCAN": {"on_each_member's_sign": {"agree": 3, "disagree": 0}, "on_each_pair's_order": {"agree": 0, "disagree": 0, "too_close_to_tell": 3}, "mean_difference": -10.7, "mean_absolute_difference_as_percent_of_the_mean_size": 5.7, "mean_absolute_difference_in_changes_between_members_as_percent_of_their_mean_size": null}}}]}